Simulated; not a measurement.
{"subject": "A step of wet etching: the Si–N bond of Si(CH₃)(NH₂)₂–NHSiH₃, attacked in water by water, with 3 further water molecules", "context": "The cluster is a free molecule that stands for one site of SiCN, with no lattice to hold it. The etchant is met in rinses and every aqueous bath. Clusters and etchants are crossed systematically, so this needn't be a workable etch, and one step's rate isn't a film's etch rate.", "cluster_smiles": "C[Si:1](N)(N)[NH:2][SiH3]", "etchant_smiles": "[OH2:3]", "numbered_atoms": "1 is the centre, 2 leaves it, and 3 or an atom like it attacks. Protons on N, O, S and halogens are free to move, so the names are of the starting forms.", "total_charge": 0, "method": {"search": "A learned potential (OrbMol-v2), with a correction for the solvent that we fitted to DFT, searched at random for the complexes, intermediates and saddles, with protons passing directly or by way of the other molecules. It kept only paths on which the named etchant breaks the named bond, though a water may bind the centre too, and which leave the cluster's other bonds whole. So an attack by another of the molecules, on another bond or on a capping group may be faster. Most of that search ran on a quicker network that we taught to copy the potential, which then refined the lowest. All structures are closed shells, so no path by way of radicals, or of the solid's own electrons and holes, was searched.", "structures_and_vibrations": "B3LYP-D4 in PySCF, in a C-PCM continuum of water with SMD's radii (but at least 2 Å for metals), then converged the lowest candidates, followed each saddle downhill to both its ends by relaxations in short steps, and gave the vibrations, by differences of its forces. Its basis is def2-SVP on H to F, and def2-TZVP on heavier atoms without the main groups' f functions, with diffuse functions on N, chalcogens and halogens. Every structure, vibration and energy here is from DFT or beyond. ", "energies": "Final energies are single points by PySCF, in the def2-TZVPD basis with density fitting, in SMD's continuum of water at 25 °C, with SMD18's radii for Br and I and at least 2 Å for each metal. Elements past Kr have def2's scalar-relativistic core potentials, and there is no other relativity, no spin–orbit coupling and no counterpoise correction. The second continuum is C-PCM, with 1.2 times the van der Waals radii (1.32 Å for H, and at least 2.4 Å for metals) and no surface tensions. The values in a vacuum are on the same structures. There most ions with two or more negative charges don't bind their last electrons, which only the basis holds in. CCSD(T) is a composite estimate of its basis limit in a vacuum, with ωB97M-V's solvation energy added: Hartree–Fock in quadruple zeta, MP2's correlation extrapolated from triple and quadruple zeta (both by PySCF), and Psi4's DLPNO-CCSD(T) less its local MP2 in triple zeta, with its normal cut-offs, but for a tight one on pairs and looser ones on triples. The bases are jun-cc-pV(n+d)Z for H, B to F and Al to Cl, cc-pwCVnZ for the d block, and aug-cc-pwCVnZ less its highest diffuse shell for the heavier p block, with core potentials from Cu on. The d block's outer cores and the heavier p block's d shells are correlated, and other cores are frozen. On 14 small reactions of ours, the local approximation was 0.014 eV (0.6% of their mean size) from canonical CCSD(T) on average, and at most 0.04 eV (3%), and bound every complex a little too weakly.", "charges_and_bond_orders": "Charges, Wiberg's bond orders (both in intrinsic atomic orbitals) and frontier levels are ωB97M-V's in SMD. Atoms are numbered by their lines in that point's own structure, and angles are in degrees.", "free_energies": "A free energy adds to each method's energy the zero-point and thermal terms of a rigid rotor and harmonic oscillator, with Grimme's free-rotor entropy for soft modes, at 1 mol/L. Each state is the lowest arrangement that was found for it, with no symmetry number or entropy of conformers, so values are for one bond. Changes of conformer and of hydrogen bonds, the moves of protons away from an intermediate's centre or within the reactants' and products' complexes, and a metal's uptake of water are all taken to be fast.", "barriers_and_rates": "The barrier is the largest rise in free energy along the path, from the separate reactants, their complex, or any intermediate that is reached before that rise's top. B3LYP-D4, with estimated thermal terms, judges which minima off the path are so reached. But where such a minimum seemed deep enough to raise the barrier, and its way in lay within about 30 kJ/mol of that top, ωB97M-V at 25 °C settles it for all methods. Every method's barrier is along the path that is lowest by ωB97M-V, which needn't be its own lowest. Rates are Eyring's, with no tunnelling or recrossing. The continuum is that of pure water at 25 °C at every temperature, which is a rough stand-in for a hot or concentrated bath, and its own entropy is counted in the energy. Bringing molecules together costs a gas's entropy here, so a barrier from the separate reactants probably grows too fast with temperature, by roughly 15 kJ/mol in 100 K, and these rates give no reliable activation energy."}, "known_errors": "These calculations missed their check against measurements, in every method. On 31 measured rates of molecules in water, ωB97M-V's barriers are 13 kJ/mol (17%) off on average, which is over a hundredfold in rate. It orders 49 of 53 clearly different pairs of molecules' rates rightly, but its differences are about as far off as the measured ones are large. Against 19 etch rates of Si, Ge and their compounds, each taken as one site's barrier, it's 27 kJ/mol (30%) off, and orders only 16 of 21 clear pairs rightly, so it doesn't predict selectivities. Its 22 activation energies are 30 kJ/mol (51%) too low on average. No molecule tested an oxidation, fluoride's attack on Si, or any bond of Si or Ge but Si–O, and nothing tested HfO₂, ZrO₂, a low-k film or any III–V compound but AlN. For Si–N bonds, ωB97M-V's barriers are 38 kJ/mol (40%) too low on average against six etch rates of silicon nitride, and they wrongly make it faster than silica in dilute HF. In our own tests, three new searches in place of the one, with an earlier and less thorough way of following them up, moved 102 barriers by 4 kJ/mol (6%) on average, 13 of them by over 10, and by at most 26. Converging and vibrating the structures again in a triple-zeta basis on every atom moved 21 smaller cases' barriers by 1.2 kJ/mol (1.4%) on average, and by at most 4. The forces leave out the grid's response. Adding it, on a finer grid, moved 34 structures' free energies by 0.3 kJ/mol on average (0.4% of a typical barrier), and by at most 3.", "separate_reactants": {"about": "The zero of every level is the cluster alone at 1 mol/L, and the etchant together with its waters at 13.8 mol/L, which is pure water's 55.3 shared among such clusters, each in the continuum.", "cluster": {"centre": "Si2", "centre's_charge": 1.68, "centre's_neighbours": [{"atoms": "Si2–N5", "group": "NH(Si), which leaves", "length_ang": 1.739, "bond_order": 0.75, "charge": -1.2, "hydrogen_bonds_accepted": 0}, {"atoms": "Si2–C1", "group": "CH₃", "length_ang": 1.864, "bond_order": 0.79, "charge": -0.93, "angle_from_the_leaving_atom": 107}, {"atoms": "Si2–N3", "group": "NH₂", "length_ang": 1.724, "bond_order": 0.81, "charge": -1.04, "hydrogen_bonds_accepted": 0, "angle_from_the_leaving_atom": 103}, {"atoms": "Si2–N4", "group": "NH₂", "length_ang": 1.727, "bond_order": 0.82, "charge": -1.05, "hydrogen_bonds_accepted": 0, "angle_from_the_leaving_atom": 118}], "highest_filled_eV": -9.227, "lowest_empty_eV": 0.889}, "etchant_with_its_waters": {"molecules": "4 H₂O", "highest_filled_eV": -11.552}}, "mechanism": "associative: the centre takes a new group, and the bond breaks afterwards", "lowest_path_found": [{"point": "the reactants' complex", "molecules": "Si₂CH₁₁N₃ + 4 H₂O", "free_energy_at_25_C_kJ_per_mol": {"ωB97M-V": 12.7, "PBE0-D3(BJ)": 4.1, "r²SCAN-D4": 6.8, "LC-ωPBE-D3(BJ)": 9.5, "ωB97M-V in C-PCM": 19.0}, "energy_without_thermal_terms_by_ωB97M-V_kJ_per_mol": -35.8, "centre": "Si2", "centre's_charge": 1.69, "centre's_neighbours": [{"atoms": "Si2–N5", "group": "NH(Si), which leaves", "length_ang": 1.722, "bond_order": 0.8, "charge": -1.19, "hydrogen_bonds_accepted": 0}, {"atoms": "Si2–C1", "group": "CH₃", "length_ang": 1.858, "bond_order": 0.82, "charge": -0.92, "angle_from_the_leaving_atom": 109}, {"atoms": "Si2–N3", "group": "NH₂", "length_ang": 1.745, "bond_order": 0.77, "charge": -1.0, "hydrogen_bonds_accepted": 1, "angle_from_the_leaving_atom": 106}, {"atoms": "Si2–N4", "group": "NH₂", "length_ang": 1.747, "bond_order": 0.76, "charge": -1.01, "hydrogen_bonds_accepted": 1, "angle_from_the_leaving_atom": 112}]}, {"point": "saddle 1", "what": "Between the two ends of its descents, Si2–O8 forms.", "unstable_mode_per_cm": "144i", "that_mode_mostly_changes": ["Si2–O8"], "free_energy_at_25_C_kJ_per_mol": {"ωB97M-V": 76.5, "PBE0-D3(BJ)": 71.5, "r²SCAN-D4": 65.7, "LC-ωPBE-D3(BJ)": 72.9, "ωB97M-V in C-PCM": 81.4}, "energy_without_thermal_terms_by_ωB97M-V_kJ_per_mol": 22.9, "centre": "Si2", "centre's_charge": 1.65, "centre's_neighbours": [{"atoms": "Si2–N5", "group": "NH(Si), which leaves", "length_ang": 1.721, "bond_order": 0.8, "charge": -1.18, "hydrogen_bonds_accepted": 0}, {"atoms": "Si2–C1", "group": "CH₃", "length_ang": 1.878, "bond_order": 0.8, "charge": -0.92, "angle_from_the_leaving_atom": 104}, {"atoms": "Si2–N3", "group": "NH₃", "length_ang": 1.864, "bond_order": 0.54, "charge": -0.78, "hydrogen_bonds_accepted": 0, "angle_from_the_leaving_atom": 110}, {"atoms": "Si2–N4", "group": "NH₂", "length_ang": 1.702, "bond_order": 0.89, "charge": -1.02, "hydrogen_bonds_accepted": 0, "angle_from_the_leaving_atom": 126}, {"atoms": "Si2–O8", "group": "OH", "length_ang": 2.481, "bond_order": 0.17, "charge": -0.91, "hydrogen_bonds_accepted": 2, "angle_from_the_leaving_atom": 79}]}, {"point": "intermediate 1", "what": "an adduct", "molecules": "Si₂CH₁₃N₃O + 3 H₂O", "free_energy_at_25_C_kJ_per_mol": {"ωB97M-V": -2.4, "PBE0-D3(BJ)": -3.9, "r²SCAN-D4": -7.7, "LC-ωPBE-D3(BJ)": -5.2, "ωB97M-V in C-PCM": 3.8}, "energy_without_thermal_terms_by_ωB97M-V_kJ_per_mol": -63.4, "centre": "Si2", "centre's_charge": 1.67, "centre's_neighbours": [{"atoms": "Si2–N5", "group": "NH(Si), which leaves", "length_ang": 1.746, "bond_order": 0.75, "charge": -1.17, "hydrogen_bonds_accepted": 0}, {"atoms": "Si2–C1", "group": "CH₃", "length_ang": 1.882, "bond_order": 0.78, "charge": -0.91, "angle_from_the_leaving_atom": 119}, {"atoms": "Si2–N3", "group": "NH₃", "length_ang": 2.151, "bond_order": 0.33, "charge": -0.77, "hydrogen_bonds_accepted": 0, "angle_from_the_leaving_atom": 86}, {"atoms": "Si2–N4", "group": "NH₂", "length_ang": 1.761, "bond_order": 0.74, "charge": -0.99, "hydrogen_bonds_accepted": 1, "angle_from_the_leaving_atom": 118}, {"atoms": "Si2–O7", "group": "OH", "length_ang": 1.766, "bond_order": 0.56, "charge": -0.88, "hydrogen_bonds_accepted": 1, "angle_from_the_leaving_atom": 93}]}, {"point": "saddle 2", "what": "Between the two ends of its descents, H17 moves from O8 to N5.", "unstable_mode_per_cm": "688i", "that_mode_mostly_changes": ["O8–H17", "N5–H17"], "free_energy_at_25_C_kJ_per_mol": {"ωB97M-V": 43.4, "PBE0-D3(BJ)": 33.6, "r²SCAN-D4": 26.7, "LC-ωPBE-D3(BJ)": 34.5, "ωB97M-V in C-PCM": 58.4}, "energy_without_thermal_terms_by_ωB97M-V_kJ_per_mol": -8.9, "centre": "Si2", "centre's_charge": 1.66, "centre's_neighbours": [{"atoms": "Si2–N5", "group": "NH₂(Si), which leaves", "length_ang": 1.946, "bond_order": 0.5, "charge": -1.02, "hydrogen_bonds_accepted": 0}, {"atoms": "Si2–C1", "group": "CH₃", "length_ang": 1.877, "bond_order": 0.79, "charge": -0.91, "angle_from_the_leaving_atom": 95}, {"atoms": "Si2–N3", "group": "NH₂", "length_ang": 1.735, "bond_order": 0.8, "charge": -1.01, "hydrogen_bonds_accepted": 1, "angle_from_the_leaving_atom": 92}, {"atoms": "Si2–N4", "group": "NH₃", "length_ang": 2.048, "bond_order": 0.39, "charge": -0.76, "hydrogen_bonds_accepted": 0, "angle_from_the_leaving_atom": 177}, {"atoms": "Si2–O10", "group": "OH", "length_ang": 1.686, "bond_order": 0.71, "charge": -0.91, "hydrogen_bonds_accepted": 0, "angle_from_the_leaving_atom": 94}], "other_changing_bonds": [{"atoms": "N5–H17", "length_ang": 1.203, "bond_order": 0.53}, {"atoms": "O8–H17", "length_ang": 1.341, "bond_order": 0.33}], "other_imaginary_modes_counted_as_real_per_cm": ["23i"]}, {"point": "intermediate 2", "what": "an adduct", "molecules": "Si₂CH₁₄N₃O⁺ + OH⁻ + 2 H₂O", "free_energy_at_25_C_kJ_per_mol": {"ωB97M-V": 32.1, "PBE0-D3(BJ)": 28.2, "r²SCAN-D4": 19.2, "LC-ωPBE-D3(BJ)": 27.6, "ωB97M-V in C-PCM": 37.6}, "energy_without_thermal_terms_by_ωB97M-V_kJ_per_mol": -27.7, "centre": "Si2", "centre's_charge": 1.67, "centre's_neighbours": [{"atoms": "Si2–N5", "group": "NH₂(Si), which leaves", "length_ang": 2.068, "bond_order": 0.38, "charge": -0.94, "hydrogen_bonds_accepted": 0}, {"atoms": "Si2–C1", "group": "CH₃", "length_ang": 1.872, "bond_order": 0.8, "charge": -0.91, "angle_from_the_leaving_atom": 94}, {"atoms": "Si2–N3", "group": "NH₃", "length_ang": 1.996, "bond_order": 0.43, "charge": -0.77, "hydrogen_bonds_accepted": 0, "angle_from_the_leaving_atom": 174}, {"atoms": "Si2–N4", "group": "NH₂", "length_ang": 1.719, "bond_order": 0.84, "charge": -1.03, "hydrogen_bonds_accepted": 0, "angle_from_the_leaving_atom": 88}, {"atoms": "Si2–O7", "group": "OH", "length_ang": 1.659, "bond_order": 0.73, "charge": -0.97, "hydrogen_bonds_accepted": 0, "angle_from_the_leaving_atom": 88}]}, {"point": "saddle 3", "what": "Between the two ends of its descents, H23 moves from O7 to O8.", "unstable_mode_per_cm": "770i", "that_mode_mostly_changes": ["O8–H23", "O7–H23"], "free_energy_at_25_C_kJ_per_mol": {"ωB97M-V": 27.0, "PBE0-D3(BJ)": 22.3, "r²SCAN-D4": 12.9, "LC-ωPBE-D3(BJ)": 21.5, "ωB97M-V in C-PCM": 39.1}, "energy_without_thermal_terms_by_ωB97M-V_kJ_per_mol": -19.8, "note": "By ωB97M-V, with the thermal terms, it lies under a neighbouring minimum, and so is no barrier from that side.", "centre": "Si2", "centre's_charge": 1.66, "centre's_neighbours": [{"atoms": "Si2–N5", "group": "NH₂(Si), which leaves", "length_ang": 2.082, "bond_order": 0.36, "charge": -0.94, "hydrogen_bonds_accepted": 0}, {"atoms": "Si2–C1", "group": "CH₃", "length_ang": 1.882, "bond_order": 0.78, "charge": -0.91, "angle_from_the_leaving_atom": 93}, {"atoms": "Si2–N3", "group": "NH₃", "length_ang": 2.039, "bond_order": 0.39, "charge": -0.76, "hydrogen_bonds_accepted": 0, "angle_from_the_leaving_atom": 176}, {"atoms": "Si2–N4", "group": "NH₂", "length_ang": 1.728, "bond_order": 0.81, "charge": -1.04, "hydrogen_bonds_accepted": 0, "angle_from_the_leaving_atom": 88}, {"atoms": "Si2–O7", "group": "O", "length_ang": 1.625, "bond_order": 0.84, "charge": -1.06, "hydrogen_bonds_accepted": 1, "angle_from_the_leaving_atom": 91}], "other_changing_bonds": [{"atoms": "O7–H23", "length_ang": 1.22, "bond_order": 0.42}, {"atoms": "O8–H23", "length_ang": 1.202, "bond_order": 0.44}]}, {"point": "intermediate 3", "what": "an adduct", "molecules": "Si₂CH₁₃N₃O + 3 H₂O", "free_energy_at_25_C_kJ_per_mol": {"ωB97M-V": 19.0, "PBE0-D3(BJ)": 14.4, "r²SCAN-D4": 8.6, "LC-ωPBE-D3(BJ)": 13.3, "ωB97M-V in C-PCM": 33.8}, "energy_without_thermal_terms_by_ωB97M-V_kJ_per_mol": -42.4, "centre": "Si2", "centre's_charge": 1.66, "centre's_neighbours": [{"atoms": "Si2–N5", "group": "NH₂(Si), which leaves", "length_ang": 2.111, "bond_order": 0.34, "charge": -0.94, "hydrogen_bonds_accepted": 0}, {"atoms": "Si2–C1", "group": "CH₃", "length_ang": 1.88, "bond_order": 0.78, "charge": -0.91, "angle_from_the_leaving_atom": 92}, {"atoms": "Si2–N3", "group": "NH₃", "length_ang": 2.027, "bond_order": 0.4, "charge": -0.76, "hydrogen_bonds_accepted": 0, "angle_from_the_leaving_atom": 176}, {"atoms": "Si2–N4", "group": "NH₂", "length_ang": 1.756, "bond_order": 0.76, "charge": -1.0, "hydrogen_bonds_accepted": 1, "angle_from_the_leaving_atom": 87}, {"atoms": "Si2–O7", "group": "O", "length_ang": 1.608, "bond_order": 0.9, "charge": -1.06, "hydrogen_bonds_accepted": 2, "angle_from_the_leaving_atom": 89}]}, {"point": "saddle 4", "what": "Between the two ends of its descents, Si2–N5 breaks.", "unstable_mode_per_cm": "136i", "that_mode_mostly_changes": ["Si2–N5"], "free_energy_at_25_C_kJ_per_mol": {"ωB97M-V": 20.7, "PBE0-D3(BJ)": 17.9, "r²SCAN-D4": 11.7, "LC-ωPBE-D3(BJ)": 17.6, "ωB97M-V in C-PCM": 36.1}, "energy_without_thermal_terms_by_ωB97M-V_kJ_per_mol": -38.5, "centre": "Si2", "centre's_charge": 1.68, "centre's_neighbours": [{"atoms": "Si2–N5", "group": "NH₂(Si), which leaves", "length_ang": 2.466, "bond_order": 0.19, "charge": -0.98, "hydrogen_bonds_accepted": 0}, {"atoms": "Si2–C1", "group": "CH₃", "length_ang": 1.869, "bond_order": 0.79, "charge": -0.91, "angle_from_the_leaving_atom": 88}, {"atoms": "Si2–N3", "group": "NH₃", "length_ang": 1.956, "bond_order": 0.45, "charge": -0.76, "hydrogen_bonds_accepted": 0, "angle_from_the_leaving_atom": 174}, {"atoms": "Si2–N4", "group": "NH₂", "length_ang": 1.747, "bond_order": 0.77, "charge": -1.0, "hydrogen_bonds_accepted": 1, "angle_from_the_leaving_atom": 82}, {"atoms": "Si2–O7", "group": "O", "length_ang": 1.592, "bond_order": 0.96, "charge": -1.05, "hydrogen_bonds_accepted": 2, "angle_from_the_leaving_atom": 86}]}, {"point": "the products' complex", "molecules": "SiCH₁₀N₂O₂ + SiH₅N + 2 H₂O", "free_energy_at_25_C_kJ_per_mol": {"ωB97M-V": -37.4, "PBE0-D3(BJ)": -36.8, "r²SCAN-D4": -49.8, "LC-ωPBE-D3(BJ)": -40.2, "ωB97M-V in C-PCM": -24.4}, "energy_without_thermal_terms_by_ωB97M-V_kJ_per_mol": -91.1, "centre": "Si2", "centre's_charge": 1.71, "centre's_neighbours": [{"atoms": "Si2–N5", "group": "NH₂(Si), which leaves", "length_ang": 3.783, "bond_order": 0, "charge": -1.05, "hydrogen_bonds_accepted": 0}, {"atoms": "Si2–C1", "group": "CH₃", "length_ang": 1.877, "bond_order": 0.77, "charge": -0.92}, {"atoms": "Si2–N3", "group": "NH₃", "length_ang": 2.011, "bond_order": 0.4, "charge": -0.76, "hydrogen_bonds_accepted": 0}, {"atoms": "Si2–N4", "group": "NH₃", "length_ang": 2.072, "bond_order": 0.38, "charge": -0.76, "hydrogen_bonds_accepted": 0}, {"atoms": "Si2–O7", "group": "O", "length_ang": 1.604, "bond_order": 0.92, "charge": -1.06, "hydrogen_bonds_accepted": 3}, {"atoms": "Si2–O10", "group": "OH", "length_ang": 1.688, "bond_order": 0.69, "charge": -0.92, "hydrogen_bonds_accepted": 0}]}], "barrier": {"at_25_C_kJ_per_mol": {"ωB97M-V": 76.5, "PBE0-D3(BJ)": 71.5, "r²SCAN-D4": 65.7, "LC-ωPBE-D3(BJ)": 72.9, "ωB97M-V in C-PCM": 81.4}, "range_over_the_methods_kJ_per_mol": 15.7, "that_range_as_percent_of_ωB97M-V's_barrier": 21, "by_ωB97M-V_it_runs": "from the separate reactants to saddle 1", "its_parts_by_ωB97M-V_kJ_per_mol": {"energy_in_a_vacuum": 27.1, "the_continuum": -4.1, "zero_point_energy": 8.0, "thermal_enthalpy": -1.9, "minus_T_times_entropy": 47.5}, "the_same_rise_by_the_structures'_B3LYP-D4_kJ_per_mol": 76.6}, "rates": [{"celsius": 25, "barrier_by_ωB97M-V_kJ_per_mol": 76.5, "log10_of_the_rate_per_second_in_pure_water": {"ωB97M-V": -0.6, "PBE0-D3(BJ)": 0.3, "r²SCAN-D4": 1.3, "LC-ωPBE-D3(BJ)": 0.0, "ωB97M-V in C-PCM": -1.5}}, {"celsius": 80, "barrier_by_ωB97M-V_kJ_per_mol": 85.9, "log10_of_the_rate_per_second_in_pure_water": {"ωB97M-V": 0.2, "PBE0-D3(BJ)": 0.9, "r²SCAN-D4": 1.8, "LC-ωPBE-D3(BJ)": 0.7, "ωB97M-V in C-PCM": -0.6}}, {"celsius": 160, "barrier_by_ωB97M-V_kJ_per_mol": 99.7, "log10_of_the_rate_per_second_in_pure_water": {"ωB97M-V": 0.9, "PBE0-D3(BJ)": 1.5, "r²SCAN-D4": 2.2, "LC-ωPBE-D3(BJ)": 1.4, "ωB97M-V in C-PCM": 0.3}}], "other_minima": [{"point": "intermediate 4", "what": "an adduct", "molecules": "Si₂CH₁₃N₃O + 3 H₂O", "free_energy_at_25_C_kJ_per_mol": {"ωB97M-V": -9.4, "PBE0-D3(BJ)": -13.0, "r²SCAN-D4": -20.4, "LC-ωPBE-D3(BJ)": -15.9, "ωB97M-V in C-PCM": 6.1}, "energy_without_thermal_terms_by_ωB97M-V_kJ_per_mol": -60.6, "centre": "Si2", "centre's_charge": 1.66, "centre's_neighbours": [{"atoms": "Si2–N5", "group": "NH(Si), which leaves", "length_ang": 1.749, "bond_order": 0.76, "charge": -1.18, "hydrogen_bonds_accepted": 0}, {"atoms": "Si2–C1", "group": "CH₃", "length_ang": 1.881, "bond_order": 0.78, "charge": -0.91, "angle_from_the_leaving_atom": 118}, {"atoms": "Si2–N3", "group": "NH₃", "length_ang": 2.044, "bond_order": 0.39, "charge": -0.76, "hydrogen_bonds_accepted": 0, "angle_from_the_leaving_atom": 89}, {"atoms": "Si2–N4", "group": "NH₃", "length_ang": 2.076, "bond_order": 0.37, "charge": -0.76, "hydrogen_bonds_accepted": 0, "angle_from_the_leaving_atom": 90}, {"atoms": "Si2–O8", "group": "O", "length_ang": 1.616, "bond_order": 0.88, "charge": -1.03, "hydrogen_bonds_accepted": 3, "angle_from_the_leaving_atom": 121}]}], "net_reaction": {"about": "That bond's reaction with the neutral reagent, between separate molecules in the continuum with no explicit water, each at 1 mol/L but for water, which is pure. Against eight measured equilibria, ωB97M-V's net reactions are 28 kJ/mol (109%) too favourable for the four in which HF replaces a borate's OH, and 6 (47%) off on average for the rest.", "smiles": "C[Si](N)(N)N[SiH3] + O >> C[Si](N)(N)O + N[SiH3]", "free_energy_at_25_C_kJ_per_mol": {"ωB97M-V": -41.6, "PBE0-D3(BJ)": -37.9, "r²SCAN-D4": -43.2, "LC-ωPBE-D3(BJ)": -37.4, "CCSD(T)": -39.6, "ωB97M-V in C-PCM": -45.2}, "energy_without_thermal_terms_by_ωB97M-V_kJ_per_mol": -27.0}, "other_saddles_or_held_points": {"about": "These are the structures' own B3LYP-D4 energies, with no thermal terms, above the reactants' complex. None is on the paths above.", "list": [{"between": ["an adduct", "a side reaction's product"], "is_a_saddle": true, "energy_kJ_per_mol": 19.6, "changing_bonds_ang": ["Si–N 2.15", "N–H 1.31", "O–H 1.21"]}, {"between": ["an adduct", "an adduct"], "is_a_saddle": true, "energy_kJ_per_mol": 30.2, "changing_bonds_ang": ["N–H 1.24", "O–H 1.28"]}, {"between": ["intermediate 4", "intermediate 1"], "is_a_saddle": true, "energy_kJ_per_mol": 32.0, "changing_bonds_ang": ["N–H 1.25", "O–H 1.27", "O–H 1.68"]}, {"between": ["an adduct", "an adduct"], "is_a_saddle": true, "energy_kJ_per_mol": 37.9, "changing_bonds_ang": ["N–H 1.28", "O–H 1.25"]}, {"between": ["the products' complex", "an adduct"], "is_a_saddle": true, "energy_kJ_per_mol": 39.1, "changing_bonds_ang": ["Si–N 2.59"]}, {"between": ["the products' complex", "intermediate 1"], "is_a_saddle": true, "energy_kJ_per_mol": 39.6, "changing_bonds_ang": ["Si–N 1.95", "N–H 1.23", "O–H 1.30"]}, {"between": ["an adduct", "an adduct"], "is_a_saddle": true, "energy_kJ_per_mol": 41.6, "changing_bonds_ang": ["N–H 1.32", "O–H 1.19"]}, {"between": ["an adduct", "an adduct"], "is_a_saddle": true, "energy_kJ_per_mol": 46.6, "changing_bonds_ang": ["Si–O 2.66"]}, {"between": ["the products' complex", "an adduct"], "is_a_saddle": true, "energy_kJ_per_mol": 46.9, "changing_bonds_ang": ["Si–N 2.27"]}, {"between": ["intermediate 4", "an adduct"], "is_a_saddle": true, "energy_kJ_per_mol": 53.9, "changing_bonds_ang": ["Si–O 2.32", "O–H 1.47", "O–H 1.05"]}, {"between": ["intermediate 1", "an adduct"], "is_a_saddle": true, "energy_kJ_per_mol": 58.1, "changing_bonds_ang": ["O–H 1.47", "O–H 1.14", "O–H 1.05", "O–H 1.31"]}]}, "starts_in_the_search": 9390, "series": ["Si–NHSiH₃, with NH₂ or CH₃ on the centre, in which what changes is the number of CH₃ groups on the centre", "Si(CH₃)(NH₂)₂–NHSiH₃ with each etchant"], "structures_ang": {"the separate cluster": ["C -0.803 -0.212 -2.099", "Si 0.226 -0.008 -0.558", "N 0.788 1.567 -0.137", "N 1.670 -0.920 -0.812", "N -0.777 -0.439 0.795", "Si -0.579 0.009 2.448", "H -1.707 0.415 -2.049", "H -0.234 0.074 -2.998", "H -1.126 -1.260 -2.221", "H 0.125 2.284 0.151", "H 1.556 1.983 -0.659", "H 1.611 -1.806 -1.311", "H 2.357 -0.991 -0.062", "H -1.529 -1.103 0.607", "H 0.823 -0.178 2.911", "H -0.931 1.430 2.718", "H -1.470 -0.845 3.276"], "the reactants' complex": ["C 0.276 -2.710 1.170", "Si -0.407 -1.269 0.218", "N -2.109 -1.326 -0.161", "N 0.448 -1.216 -1.305", "N -0.188 0.170 1.138", "Si 0.899 0.494 2.437", "O 2.704 0.393 -1.051", "O -1.163 2.756 -0.278", "O -2.595 0.901 -1.802", "O 1.508 2.858 -1.065", "H 1.355 -2.589 1.363", "H -0.235 -2.819 2.140", "H 0.139 -3.646 0.605", "H -2.749 -1.259 0.633", "H -2.409 -2.105 -0.750", "H -0.003 -0.696 -2.061", "H 0.744 -2.119 -1.678", "H -0.605 1.019 0.737", "H 0.658 -0.412 3.590", "H 0.694 1.898 2.871", "H 2.332 0.328 2.062", "H 1.924 -0.232 -1.109", "H 3.078 0.246 -0.168", "H -1.661 2.151 -0.873", "H -0.244 2.780 -0.629", "H -3.545 1.090 -1.810", "H -2.491 0.099 -1.215", "H 1.957 1.974 -1.074", "H 1.692 3.243 -1.934"], "saddle 1": ["C -0.459 1.131 -2.460", "Si -0.367 0.911 -0.597", "N 1.404 0.346 -0.453", "N -0.550 2.499 -0.012", "N -1.438 -0.401 -0.291", "Si -2.289 -1.427 -1.387", "O 0.260 -1.942 2.360", "O -0.003 0.549 1.831", "O 1.520 -2.491 0.038", "O 2.296 1.635 2.100", "H -0.221 0.197 -2.996", "H 0.259 1.895 -2.799", "H -1.464 1.453 -2.776", "H 1.893 0.779 0.349", "H 1.468 -0.688 -0.326", "H -0.595 2.752 0.969", "H -0.869 3.237 -0.634", "H -1.482 -0.681 0.687", "H -3.197 -0.666 -2.285", "H -1.385 -2.219 -2.266", "H -3.098 -2.374 -0.579", "H 0.148 -0.927 2.201", "H 0.892 -2.960 -0.530", "H 1.942 0.576 -1.295", "H -0.731 0.944 2.330", "H 1.353 1.231 2.116", "H 1.052 -2.385 0.910", "H 0.828 -2.026 3.139", "H 2.834 1.051 2.654"], "intermediate 1": ["C 1.598 1.548 1.925", "Si 0.454 0.741 0.668", "N -0.413 2.693 0.413", "N -1.185 0.266 1.102", "N 0.862 0.838 -1.026", "Si 1.515 -0.450 -1.967", "O 1.025 -0.925 0.806", "O -2.323 -2.953 -1.248", "O -2.528 -0.160 -1.295", "O -0.242 -3.275 0.600", "H 2.080 2.447 1.507", "H 1.027 1.866 2.813", "H 2.393 0.866 2.267", "H -0.767 3.075 1.295", "H 0.272 3.369 0.064", "H -1.259 -0.612 1.613", "H 0.412 -3.903 0.258", "H 1.950 -1.024 1.066", "H 0.632 -1.639 -2.084", "H 1.707 0.086 -3.345", "H 2.842 -0.931 -1.498", "H -1.196 2.699 -0.246", "H -2.031 0.004 -0.438", "H -1.796 0.952 1.542", "H -2.416 -1.976 -1.314", "H -1.946 0.196 -1.983", "H -1.583 -3.080 -0.612", "H 0.244 -2.408 0.663", "H 0.671 1.691 -1.546"], "saddle 2": ["C 0.116 1.278 1.388", "Si 0.941 -0.246 0.668", "N 1.613 -0.220 -0.931", "N 2.739 0.488 1.319", "N -0.715 -1.041 0.026", "Si -0.781 -2.619 -0.776", "O -3.726 1.559 0.241", "O -1.895 0.657 -1.454", "O 0.242 2.113 -2.147", "O 1.271 -1.491 1.756", "H 0.575 2.192 0.979", "H -0.964 1.327 1.194", "H 0.266 1.299 2.481", "H 1.187 -0.741 -1.693", "H 2.615 -0.145 -1.085", "H 2.717 0.661 2.328", "H -1.257 -0.249 -0.700", "H -1.356 -1.058 0.829", "H -2.198 -2.991 -0.997", "H -0.121 -3.657 0.051", "H -0.086 -2.500 -2.078", "H 0.893 1.489 -1.763", "H -0.616 1.636 -1.952", "H 3.514 -0.161 1.154", "H 2.993 1.376 0.875", "H -2.309 0.195 -2.198", "H -3.036 1.220 -0.409", "H 0.597 -2.176 1.866", "H -3.219 1.804 1.029"], "intermediate 2": ["C -0.592 2.395 1.124", "Si -0.489 0.641 0.479", "N -2.399 0.659 -0.102", "N -0.845 -0.709 1.482", "N 1.494 0.412 1.017", "Si 2.635 1.336 -0.002", "O -0.007 0.526 -1.105", "O 0.170 -1.921 -1.841", "O -2.444 -1.859 -1.675", "O 1.887 -2.351 0.081", "H -1.496 2.509 1.744", "H -0.680 3.104 0.284", "H 0.272 2.699 1.732", "H -2.583 1.444 -0.733", "H -3.083 0.723 0.658", "H -1.767 -1.129 1.553", "H -0.151 -1.239 1.998", "H 1.628 0.599 2.016", "H 2.041 2.633 -0.382", "H 3.864 1.584 0.792", "H 2.971 0.522 -1.185", "H -2.594 -0.207 -0.637", "H 0.103 -0.432 -1.462", "H 0.502 -2.080 -2.736", "H 2.766 -2.447 -0.311", "H -1.435 -1.943 -1.761", "H -2.723 -2.650 -1.190", "H 1.256 -2.224 -0.708", "H 1.699 -0.597 0.872"], "saddle 3": ["C -1.193 2.106 1.426", "Si -1.027 0.430 0.586", "N -3.004 0.508 0.092", "N -1.363 -0.993 1.507", "N 0.965 0.237 1.158", "Si 2.079 1.283 0.235", "O -0.599 0.415 -0.981", "O 0.479 -1.529 -1.944", "O 2.467 -0.876 -3.614", "O 1.715 -2.484 0.202", "H -2.047 2.091 2.122", "H -1.395 2.889 0.676", "H -0.306 2.416 1.999", "H -3.188 1.331 -0.487", "H -3.646 0.558 0.890", "H -0.641 -1.592 1.895", "H -2.265 -1.460 1.501", "H 1.050 0.388 2.169", "H 1.437 2.582 -0.045", "H 3.294 1.513 1.055", "H 2.453 0.584 -1.009", "H -3.283 -0.304 -0.467", "H -0.073 -0.573 -1.468", "H -0.200 -2.093 -2.341", "H 1.221 -2.209 -0.628", "H 2.958 -0.191 -3.136", "H 1.716 -1.117 -2.999", "H 1.159 -3.162 0.613", "H 1.237 -0.749 0.992"], "intermediate 3": ["C -1.310 1.995 -0.064", "Si -0.581 0.317 0.365", "N -2.394 -0.556 0.124", "N -0.589 -0.205 2.041", "N 1.324 1.143 0.746", "Si 2.231 1.337 -0.784", "O 0.073 -0.582 -0.798", "O 1.573 -2.653 -0.523", "O -0.683 -0.242 -3.269", "O 0.966 -2.608 2.207", "H -0.583 2.820 -0.061", "H -2.107 2.251 0.654", "H -1.771 1.960 -1.066", "H -2.693 -0.464 -0.851", "H -3.148 -0.173 0.703", "H -1.486 -0.444 2.462", "H 0.406 -1.791 2.174", "H 1.260 2.021 1.273", "H 3.285 2.358 -0.545", "H 2.881 0.063 -1.139", "H 1.333 1.842 -1.839", "H -2.350 -1.561 0.316", "H -0.392 -0.354 -2.305", "H -0.062 0.351 2.713", "H 0.974 -1.834 -0.645", "H -0.335 0.622 -3.530", "H 1.122 -3.371 -0.989", "H 1.234 -2.731 1.268", "H 1.824 0.491 1.361"], "saddle 4": ["C -1.110 2.022 0.525", "Si -0.804 0.186 0.366", "N -2.672 -0.259 -0.002", "N -0.784 -0.768 1.830", "N 1.539 0.592 1.022", "Si 2.431 1.183 -0.372", "O -0.196 -0.393 -0.988", "O 1.220 -2.527 -1.300", "O -0.420 0.947 -3.228", "O 0.401 -3.311 1.257", "H -0.219 2.603 0.798", "H -1.881 2.205 1.293", "H -1.492 2.418 -0.431", "H -2.969 0.159 -0.890", "H -3.341 0.055 0.710", "H -1.688 -0.973 2.257", "H -0.040 -2.451 1.478", "H 1.557 1.217 1.832", "H 1.607 2.152 -1.126", "H 3.675 1.884 0.049", "H 2.809 0.032 -1.219", "H -2.802 -1.271 -0.108", "H -0.328 0.454 -2.353", "H -0.143 -0.480 2.567", "H 2.146 -2.247 -1.345", "H 0.178 1.703 -3.146", "H 0.690 -1.666 -1.176", "H 0.763 -3.144 0.357", "H 1.873 -0.321 1.341"], "the products' complex": ["C 0.619 0.554 -2.886", "Si 0.307 -0.105 -1.156", "N -0.573 -1.769 -1.863", "N 1.406 1.472 -0.384", "N -0.246 0.249 2.569", "Si 0.707 -1.100 3.041", "O -0.985 0.326 -0.309", "O -1.643 2.793 0.233", "O -2.789 -1.330 0.602", "O 1.449 -1.171 -0.519", "H 1.652 0.322 -3.198", "H 0.505 1.650 -2.921", "H -0.060 0.123 -3.638", "H -1.437 -1.546 -2.365", "H -0.832 -2.403 -1.102", "H 2.352 1.569 -0.766", "H 0.918 2.352 -0.576", "H -0.045 1.163 2.972", "H 0.091 -2.328 2.480", "H 0.722 -1.183 4.526", "H 2.135 -1.084 2.603", "H 0.019 -2.302 -2.506", "H -2.085 -0.696 0.248", "H 1.497 1.417 0.635", "H -1.310 2.959 1.127", "H -2.674 -1.307 1.563", "H -0.513 0.335 1.578", "H 2.187 -0.799 -0.019", "H -1.373 1.839 0.030"], "intermediate 4": ["C -0.661 -2.041 0.905", "Si -0.372 -0.398 0.035", "N -1.851 0.507 1.117", "N 1.106 -1.337 -1.081", "N -1.276 -0.065 -1.424", "Si -1.070 -0.462 -3.089", "O 0.926 0.824 3.232", "O 0.717 0.648 0.611", "O 3.232 0.896 -0.065", "O 0.144 3.217 0.403", "H 0.271 -2.384 1.386", "H -0.952 -2.813 0.173", "H -1.441 -2.003 1.679", "H -1.599 0.489 2.109", "H -2.774 0.070 1.037", "H 1.588 -0.717 -1.738", "H 1.824 -1.638 -0.416", "H -2.126 0.478 -1.278", "H 0.168 0.122 -3.676", "H -2.239 0.065 -3.834", "H -0.979 -1.931 -3.316", "H 1.448 0.060 3.515", "H 0.833 -2.179 -1.597", "H -1.959 1.496 0.870", "H 2.260 0.799 0.190", "H 0.357 2.237 0.488", "H 3.475 1.789 0.218", "H 0.856 0.732 2.232", "H 0.092 3.538 1.314"]}, "run_times": ["search by a learned potential (OrbMol-v2) plus a model of solvation (29 atoms): 1,064 s on 32 vCPUs (AMD EPYC).", "convergence of saddles, with the descents to their ends, by B3LYP-D4 in C-PCM water, in PySCF, 18 runs (29 atoms): 302 to 1,010 s each on 8 vCPUs (AMD EPYC, Intel Xeon).", "relaxation of the lowest candidates by B3LYP-D4 in C-PCM water, in PySCF, 7 runs (29 atoms): 49 to 515 s each on 8 vCPUs (AMD EPYC).", "vibrations by B3LYP-D4 in C-PCM water, in PySCF, 11 runs (17 to 29 atoms): 150 to 1,218 s each on 16 vCPUs (AMD EPYC, Intel Xeon).", "search by a learned potential (OrbMol-v2) plus a model of solvation, 3 runs (12 to 17 atoms): 73 to 287 s each on 16 vCPUs (AMD EPYC, Intel Xeon).", "relaxation of the lowest candidates by B3LYP-D4 in C-PCM water, in PySCF, 5 runs (3 to 17 atoms): 17 to 327 s each on 4 vCPUs (AMD EPYC).", "vibrations by B3LYP-D4 in C-PCM water, in PySCF, 4 runs (3 to 13 atoms): 7 to 235 s each on 4 vCPUs (AMD EPYC, Intel Xeon).", "search by a learned potential (OrbMol-v2) plus a model of solvation, 2 runs (3 to 7 atoms): 10 to 22 s each on 4 vCPUs (AMD EPYC).", "def2-TZVPD single points in PySCF, in four functionals in SMD water, and in ωB97M-V also in C-PCM and a vacuum, 15 runs (3 to 29 atoms): 18 to 981 s each on 4 vCPUs (AMD EPYC, Intel Xeon)."]}